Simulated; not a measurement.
{"property": "core-level binding energies and their shifts (XPS)", "surface": "α-cristobalite SiO₂(101) with 4.9 single silanols per nm²", "species": "B(NMe2)3 (tris(dimethylamino)borane), adsorbed whole. No atom of it is within bonding distance of the surface. It accepts 3 hydrogen bonds.", "structure_from": "r²SCAN+rVV10 in our DFT code relaxed it, after a search with a learned potential. It's the lowest structure found in which the adsorbate stays whole, and its reactions, which may lead lower, weren't searched for. In that functional it lies at -0.84 eV from the clean slab and the free adsorbate.", "series": ["Core levels after adsorption of compounds of B on α-cristobalite SiO₂(101) with 4.9 single silanols per nm², changing the ligands", "Core levels after adsorption of the compounds M(NMe2)3 on α-cristobalite SiO₂(101) with 4.9 single silanols per nm², changing the central atom M", "Core levels after adsorption of B(NMe2)3 on the metals, nitrides and oxides that meet in selective deposition, changing the surface"], "slab": "The slab was cut from the bulk crystal, with two sheets of tetrahedra. Its lowest layers are held at the bulk's places, and their cut bonds are capped with H. Its top was annealed with the learned potential PET-MAD-S 1.6, and r²SCAN+rVV10 then chose among several forms. Here its cell has 64 O, 32 Si, 34 H, B, 6 C and 3 N in all, on 1.63 nm², which makes 0.61 of the added species per nm².", "definition": "A binding energy is the energy that takes one electron out of that atom's core shell, with the other electrons relaxed and the nuclei held, as in the main line of an X-ray photoelectron spectrum (XPS). It counts from the clean face's vacuum level, with the substrate's own lines held where they are on the clean face, as spectra are aligned in practice. A measured spectrum counts from the sample's Fermi level, and so lies several eV lower, so it's the distances between the lines here, the substrate's included, that compare with one. A shift is this line less the other, so that a positive one is a higher binding energy. Its initial-state part is the change in the depth of the shell's Kohn–Sham level without a hole, and its final-state part is the rest, which is negative where the hole is better screened. Satellites, multiplets and vibrations are left out.", "method": "Plane-wave PAW DFT in VASP 6.6.1, in r²SCAN, HSE06 and PBEsol, all on that one structure, with a cutoff of 450 eV, real-space projectors, Gaussian smearing of 0.05 eV, the Γ point, and the Coulomb kernel cut off across the vacuum. The PAW files are O, Si_GW, H, B, C and N_GW. Each energy is the difference of two self-consistent total energies, with and without the hole (ΔSCF). The hole is spherical and has no spin, and the rest of the core is frozen. The runs have no spin. The electron leaves the slab. Our own classical correction turns the thin slab, with a hole in every cell, into a thick solid with one hole. It treats the hole as a charge in a layered dielectric (after Komsa and Pasquarello, Phys. Rev. Lett. 110, 095505, 2013), whose permittivity is the slab's own answer to a field in r²SCAN. With a hole the bands' fillings are held, with few or no empty bands, so VASP's warnings of too few bands and of their order are expected. The energy is minimised until a step gains under 3 meV, or for at most 16 steps (twice, if those still gain over 30), in PBEsol from the ground state's orbitals, and then in each other functional from the last one's. That aims at the state which grows out of the ground state, though where the hole pulls an empty level down, electrons can drift into it. Charges are Bader's, from critic2, and count the hole's own. They're only a rough guide to a shift, since a hole makes its atom's basin swell, and the border between two atoms of one element moves easily. So a species' gain of Bader electrons overstates what the hole draws from the slab, most of all where its atom is bonded to the surface. A bond here is a distance within about 0.4 Å of the sum of two covalent radii.", "scale": "The calculation gives only differences, so each functional is made to match one measured line of each element, which no shift depends on: B 1s at 199.98 eV in BCl3 gas (as given by Beach, 1985); N 1s at 405.52 eV in NH3 gas (as given by Jana and Herbert, 2023); C 1s at 290.84 eV in CH4 gas (as given by Wang and Chong, 2025); O 1s at 539.9 eV in H2O gas (as given by Ozaki et al., 2016); Si 2p3/2 at 107.1 eV in SiH4 gas (our estimate from the 107.3 eV that Ozaki et al., 2016 give for Si 2p, which we take for the doublet's centre).", "known_errors": "Our lab check was on OH, water and small molecules on oxides, half of them on TiO₂. r²SCAN missed 14 measured shifts between two lines of one element in one sample by 0.30 eV on average, or 11% of their mean size (HSE06 by 0.31 eV and PBEsol by 0.29 eV), and by 1.1 at most, and had the right sign in 14 of the 14 of 0.2 eV or more. It missed 4 distances between lines of unlike elements by 0.34 eV on average, or 0.16% (HSE06 by 0.26 eV and PBEsol by 0.53 eV), and by 0.5 at most. That met our own marks. It had no case like this one, with such a species on this sort of substrate, so these values' errors may be larger. On the molecules by which we chose the PAW files, r²SCAN's shifts differed on average from those of all-electron PySCF, whose whole core relaxes, by 0.10 eV for B (3%; 5 molecules; 0.12 eV in the final-state part alone), 0.04 eV for N (1%; 8 molecules; 0.02 eV in the final-state part alone), 0.05 eV for C (1%; 10 molecules; 0.03 eV in the final-state part alone), 0.03 eV for O (2%; 8 molecules; 0.05 eV in the final-state part alone) and 0.18 eV for Si (7%; 6 molecules; 0.11 eV in the final-state part alone). In tests on a few insulators and semiconductors, a line moved by 0.03 eV on average and 0.16 at most with the holes twice as far apart, at the same coverage (21 holes, in PBEsol); by 0.03 eV on average and 0.10 at most with a thicker slab (9 holes, in PBEsol); by 0.01 eV on average and 0.08 at most with a finer k-mesh (15 holes, in PBEsol); by 0.03 eV on average and 0.13 at most with a cutoff of 600 eV and exact projectors (9 holes, in r²SCAN). Between our thin slabs of one compound, the distance of the substrate's own lines from each other varies by up to about 0.4 eV (0.7 in SrTiO₃). No shift of a surface species from a free molecule was checked against measurements, and such a one also has the error of the face's vacuum level. The lines are for this coverage, and include the field of the species in the other cells. In three PBEsol tests outside metals, a quarter of the coverage moved a line by 0.14 to 0.37 eV, or 14 to 27% of the species' change to the vacuum level. A line also depends on its structure: bonds 0.02 Å shorter moved one molecule's Hf 4f by 0.22 eV.", "substrate": {"about": "Its own lines are of a hole on one atom near the clean slab's middle, which is only 4 Å under its outermost atoms, moved by their initial-state shifts to the mean of that element's atoms there.", "binding_energy_eV": {"Si 2p3/2": {"r²SCAN": 108.64, "HSE06": 108.69, "PBEsol": 108.4}, "O 1s": {"r²SCAN": 537.97, "HSE06": 537.95, "PBEsol": 537.94}}, "electronic_permittivity_in_the_slab's_middle_in_r²SCAN": 2.2, "change_of_the_vacuum_level_from_the_clean_face's_in_r²SCAN_eV": -0.77}, "lines": [{"line": "B 1s", "atom": "B1", "which_is": "B in B(NMe2)3 (which has no bond to the surface), bonded to 3 N", "atoms_like_it_with_itself": 1, "bond_lengths_ang": {"N": [1.44, 1.45, 1.46]}, "height_over_the_clean_face's_outermost_heavy_atom_ang": 2.4, "binding_energy_eV": {"r²SCAN": 196.15, "HSE06": 196.1, "PBEsol": 196.22}, "in_r²SCAN": {"bader_charge_without_and_with_the_hole_e": [2.21, 1.41], "species'_gain_of_bader_electrons_with_the_hole": 0.07, "correction_for_the_hole's_images_already_included_eV": 2.31}}, {"line": "N 1s", "atom": "N2", "which_is": "N in B(NMe2)3 (which has no bond to the surface), bonded to B and 2 C", "atoms_like_it_with_itself": 3, "bond_lengths_ang": {"B": [1.45], "C": [1.46, 1.46]}, "hydrogen_bonds": ["accepted from O, 2.07 Å from the H"], "height_over_the_clean_face's_outermost_heavy_atom_ang": 2.4, "binding_energy_eV": {"r²SCAN": 404.5, "HSE06": 404.54, "PBEsol": 404.64}, "in_r²SCAN": {"bader_charge_without_and_with_the_hole_e": [-1.52, -1.33], "species'_gain_of_bader_electrons_with_the_hole": 0.07, "range_of_the_like_atoms'_initial-state_shifts_from_this_one_eV": [-0.1, 0.09], "correction_for_the_hole's_images_already_included_eV": 2.31}}, {"line": "C 1s", "atom": "C3", "which_is": "C in B(NMe2)3 (which has no bond to the surface), bonded to 3 H and N", "atoms_like_it_with_itself": 6, "bond_lengths_ang": {"H": [1.09, 1.1, 1.1], "N": [1.46]}, "height_over_the_clean_face's_outermost_heavy_atom_ang": 2.1, "binding_energy_eV": {"r²SCAN": 291.26, "HSE06": 291.28, "PBEsol": 291.21}, "in_r²SCAN": {"bader_charge_without_and_with_the_hole_e": [0.43, -0.74], "species'_gain_of_bader_electrons_with_the_hole": 0.05, "range_of_the_like_atoms'_initial-state_shifts_from_this_one_eV": [-0.1, 0.17], "correction_for_the_hole's_images_already_included_eV": 2.28}}], "structure": {"about": "In Å, with z along the outward normal. The atoms with lines are numbered, and the rest of the species and the slab's nearest atoms follow.", "cell_ang": [[12.857, 0.0, 0.0], [-2.052, 12.692, 0.0], [0.0, 0.0, 23.0]], "atoms": ["B1 0.00 0.00 0.00", "N2 0.15 1.44 -0.01", "C3 1.40 2.13 -0.31", "C 2.30 -0.56 0.89", "N 1.15 -0.86 0.05", "C 1.18 -2.25 -0.40", "H 2.39 -1.31 1.68", "H 3.23 -0.57 0.31", "H 2.19 0.41 1.36", "H 0.35 -2.46 -1.07", "H 1.14 -2.95 0.44", "H 2.10 -2.45 -0.95", "C -2.50 0.13 -0.62", "N -1.32 -0.59 -0.15", "C -1.71 -1.80 0.58", "H -3.09 -0.52 -1.28", "H -3.15 0.44 0.20", "H -2.20 1.00 -1.19", "H -2.15 -2.54 -0.09", "H -2.45 -1.55 1.35", "H -0.85 -2.24 1.07", "C -0.73 2.28 0.81", "H -0.20 2.61 1.71", "H -1.04 3.17 0.26", "H -1.61 1.73 1.11", "H 1.20 3.05 -0.86", "H 1.94 2.42 0.60", "H 2.05 1.50 -0.91", "H -0.82 -0.87 -1.94", "H -0.51 2.15 -1.84", "H 2.14 -0.47 -1.89", "H -3.18 2.56 -2.45", "O -1.03 2.81 -2.33", "O 3.02 -0.32 -2.26", "O 3.19 -3.99 -2.63", "O -0.47 -0.60 -2.81", "H 4.08 -3.75 -2.34", "O -4.11 2.51 -2.72", "O -3.55 0.40 -4.26", "O 0.69 4.39 -3.70", "O 0.13 -2.78 -4.23", "O -4.71 -1.94 -3.69", "O 1.82 1.12 -4.14", "Si 3.16 0.30 -3.74", "Si -0.60 3.42 -3.77", "Si -0.69 -1.38 -4.20", "Si -3.69 -1.15 -4.67", "O -2.22 -1.80 -4.51"]}, "run_times": ["the ground state of a slab in VASP, in PBEsol and then r²SCAN and then HSE06, with its answer to a field (140 atoms): 1,447 s on 16 vCPUs (AMD EPYC).", "a core hole of a slab in VASP, in PBEsol and then r²SCAN and then HSE06, 3 runs (140 atoms): 708 to 780 s each on 16 vCPUs (AMD EPYC, Intel Xeon)."]}